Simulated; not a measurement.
{"formula": "NaTmMo2O8", "space_group": "I-4", "property": "effective masses", "method": {"name": "r²SCAN without spin–orbit coupling or phonons, as the bare bands' conductivity masses, averaged over each edge's carriers at 300 K", "program": "Our DFT code and BoltzTraP2 26.3.1"}, "notes": ["A carrier's mass is the harmonic mean over directions.", "The distance to the next band is the least at one k-point, among the states within 0.1 eV of the edge.", "Real 4f levels, which are left out, can lie within the gap, and then take the place of a band edge.", "Coordinates of k are in the reciprocal axes of the conventional cell.", "The remaining notes are on the crystal's structure and ground state.", "Tm is calculated as trivalent, with its 4f electrons held in the core, so their moment and levels are left out. Its PAW file is pslibrary's, regenerated with an added f projector that was set by agreement with VASP.", "Tm's empty 4f level may really lie below the conduction band, and narrow the gap.", "The gap in r²SCAN is usually too narrow, unless a real 4f level lies inside it."], "caution": "Some of these results are doubtful; see the notes after them.", "values": {"electron_mass_mₑ": 2.3, "electron_masses_by_direction_mₑ": {"in the ab plane": 1.6, "along c": 25}, "electron_density_of_states_mass_mₑ": 4.0, "effective_density_of_conduction_states_at_300_K_per_cm3": 2e+20, "conduction_bottom_at": "near k = (0, 0, 0.33)", "distance_to_the_next_conduction_band_eV": 0.43, "hole_mass_mₑ": 3.3, "hole_masses_by_direction_mₑ": {"in the ab plane": 2.4, "along c": 12}, "hole_density_of_states_mass_mₑ": 6.9, "effective_density_of_valence_states_at_300_K_per_cm3": 4.5e+20, "valence_top_at": "Γ", "distance_to_the_next_valence_band_eV": 0.0}, "structure": {"cell": {"a": 5.135, "c": 11.146}, "sites": [["Na", "2a", 0, 0, 0], ["Tm", "2c", 0, 0.5, 0.25], ["Mo", "2b", 0, 0, 0.5], ["Mo", "2d", 0, 0.5, 0.75], ["O", "8g", 0.1475, 0.2452, 0.41], ["O", "8g", 0.166, 0.7468, 0.8315]], "relaxed_in": "r²SCAN", "starting_structure": "a calculated one from the Open Quantum Materials Database"}, "ground_state": {"method": "r²SCAN", "program": "our DFT code", "energy_above_hull_meV_per_atom": 0, "magnetic_order_without_4f_moments": "none"}, "notes_on_the_results": {"notes": ["The conduction band comes within 0.02 eV of its bottom at Γ too.", "Two bands meet at the valence top, to within 5 meV."], "on_the_method": {"known_error": "We have no test on bands as narrow as its holes', whose masses depend strongly on the functional, and whose real carriers often hop as small polarons."}}, "run_times": {"this_property": ["Our DFT code, r²SCAN single point with band energies (12 atoms, 75 k-points, bands at 67 k-points): 22 s on 4 vCPUs (Intel Xeon).", "Our DFT code, r²SCAN single point with band energies, 4 runs (12 atoms, 75 k-points): from 11 s (bands at 221 k-points) to 33 s (bands at 280 k-points) on 16 vCPUs (Intel Xeon), summing to 97 s.", "BoltzTraP2, band interpolation and Boltzmann transport (12 atoms, 6 bands, 544 irreducible k-points): 9 s on 4 vCPUs (Intel Xeon).", "Together these used 28 vCPU-minutes."]}}